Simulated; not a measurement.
{"formula": "AgCdF6", "space_group": "P-1", "property": "refractive index and optical absorption", "method": {"name": "r²SCAN by independent particles, moved to HSE06's gap, without excitons, local fields, phonons or spin–orbit coupling", "program": "dft", "known_error": "We have no test on magnets, and in our tests on 54 other crystals with direct gaps over 1.2 eV, it missed the refractive index measured below the gap by 3% on average."}, "notes": ["The onsets share the error of HSE06's gap. We have no test on such magnets, and in our tests on 44 magnetic insulators of 3d metals HSE06 missed the measured gap by 0.7 eV on average.", "The remaining notes are on the crystal's structure and ground state.", "r²SCAN can choose the wrong magnetic order, or give one to a crystal that really has none."], "caution": "Some of these results are doubtful; see the notes after them.", "values": {"refractive_index_at_long_wavelengths": 2.07, "electronic_permittivity": 4.28, "refractive_index_at_589_nm": 2.34, "refractive_index_at_589_nm_by_polarisation": {"nearly perpendicular to the bc plane": 2.15, "at 26° from b": 2.4, "at 51° from c": 2.46}, "birefringence_at_long_wavelengths": 0.135, "birefringence_at_589_nm": 0.312, "abbe_number": null, "onset_of_direct_absorption_at_1_per_μm_eV": 1.97, "onset_above_band_gap_eV": 0.13, "onset_of_direct_absorption_at_10_per_μm_eV": 2.39, "direct_absorption_at_589_nm_per_μm": 6.9, "efficiency_of_an_ideal_solar_cell_0.5_μm_thick_by_direct_absorption_percent": 18.4}, "structure": {"cell": {"a": 5.009, "b": 5.172, "c": 5.686, "alpha": 65.5, "beta": 63.89, "gamma": 61.99}, "sites": [["Ag", "1a", 0, 0, 0], ["Cd", "1h", 0.5, 0.5, 0.5], ["F", "2i", 0.0647, 0.7776, 0.7666], ["F", "2i", 0.2338, 0.5989, 0.2448], ["F", "2i", 0.39, 0.0748, 0.7664]], "relaxed_in": "r²SCAN", "starting_structure": "a calculated one from the Alexandria database"}, "ground_state": {"method": "r²SCAN", "program": "dft", "energy_above_hull_meV_per_atom": 29, "magnetic_order": "antiferromagnetic"}, "notes_on_the_results": {"notes": ["Every transition is moved up by 1.34 eV, which makes the least direct gap 1.97 eV, as in HSE06. The band gap in HSE06 is 1.84 eV, and without phonons nothing is absorbed between the two.", "The transition across r²SCAN's least direct gap is weak: its Kane energy 2|p|²/m is 0.02 eV, as a mean over polarisations. No transition at that point up to 3.0 eV higher has a mean Kane energy of 1 eV.", "The polarisations' onsets lie close together: their spread, from where one reaches 1 per μm to where all do, is 0.03 eV.", "Up to 9 eV, the mean ε₂, smoothed by 0.1 eV, has peaks of 3.3 at 2.5 eV, 6.3 at 3.8 eV and 4.4 at 5.5 eV.", "Light of 589 nm lies above the direct gap, so the index there is the real part of a complex one, which we haven't tested and which can change fast with the wavelength. The mean index doesn't rise from 656 nm to 486, where it is 2.39 and 1.89, so it has no Abbe number.", "Sunlight (AM1.5G) offers 18.5 mA/cm² above the band gap of 1.84 eV, of which a film 500 nm thick on a mirror, with no reflection at its front, absorbs 13.0 by direct transitions. With only the radiative loss of a perfect absorber with that gap, a film's efficiency would be 18.4%. That is as uncertain as the absorption near the edge.", "The shift exceeds the gap that it corrects, so the strength of the absorption near the edge is uncertain. Where that absorption is strong, the index is uncertain too, even at long wavelengths. In a magnet one shift for all transitions is crude, and those within an ion's own shell, which colour many such crystals, are missing.", "The remaining notes are on the crystal's structure and ground state.", "Without a U, the gap in r²SCAN of a compound with moments on an open d shell can be several times too narrow."]}, "run_times": {"this_property": ["HSE06 single point with band energies (16 atoms, 32 k-points, bands at 6 k-points, spin-polarised): 25 s on 16 vCPUs (AMD EPYC 9R45).", "r²SCAN single point with independent-particle optics (16 atoms, 192 k-points, 96-point k-mesh for the optics, 130 bands, k·p interpolation between the k-points, spin-polarised): 35 s on 16 vCPUs (AMD EPYC).", "r²SCAN single point with independent-particle optics (16 atoms, 192 k-points, 1 k-point for the optics, 21 empty bands, spin-polarised): 91 s on 16 vCPUs (Intel Xeon).", "Together these used 40 vCPU-minutes."]}}